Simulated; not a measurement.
{"what": "the O 1s and Hf 4f XPS lines at a defect", "defect": "a vacancy of O", "passivant": "H", "place": "5.4 Å into the amorphous HfO₂ from interface 1, amorphous InGaZn₄O₇ under amorphous HfO₂", "stack": "amorphous HfO₂ on amorphous InGaZn₄O₇", "series": ["XPS lines: H at the O vacancy of amorphous HfO₂ in a stack of amorphous HfO₂ on amorphous InGaZn₄O₇, by its depth at interface 1, amorphous InGaZn₄O₇ under amorphous HfO₂"], "model": "The clean cell has 263 atoms and is 11.0 × 11.0 Å in the plane. It repeats 14 Å of amorphous InGaZn₄O₇ and 12 Å of amorphous HfO₂, with no vacuum. The periodic stack has 14 Å of amorphous InGaZn₄O₇ and 12 Å of amorphous HfO₂, with two abrupt interfaces and no hydrogen. Both glasses were melted and quenched together, with walls to keep their cations from mixing, on the learned potential NEP89, and then annealed on the learned potential PET-MAD, while a restraint kept the layers from polarising along the normal. This one was chosen from 10 that r²SCAN relaxed, by their energies, gaps, built-in fields and odd coordinations. r²SCAN aged it by keeping whichever of 560 local disturbances lowered it, and relaxed its atoms and its period at a fixed area. It is one model of many possible local structures.", "method": "XPS binding energies by ΔSCF in VASP 6.6.1, with plane waves to 420 eV and PAW potentials, in the screened hybrid HSE06, the meta-GGA r²SCAN and the GGA PBEsol, each self-consistent. A binding energy is the total energy with one core electron taken from one atom, less the ground state's, with the atoms held. The valence electrons relax about the hole. The hole is spherical and has no spin, and the other core electrons are frozen, so there are no multiplets, spin–orbit splittings, satellites or widths. The structures were relaxed beforehand in our DFT code's HSE06. The runs have the one k-point (¼, ¼, ¼). The electron leaves the cell, and the hole's periodic images are removed by this study's own solution of Komsa and Pasquarello's model, with the layers' calculated optical permittivities. That leaves a lone hole at its nearest interface, with the thick layer on each side going on for ever, and with any layer of under 8.5 Å between them as it is. No layer has free carriers. The defect has the lowest form that a search found near its site, from starts that were built by rule or proposed by learned potentials. It's named as it was built, and its bonds show what it became. Only a few of the added and near atoms have a hole. Most near ones were picked for a bond to an added atom or for the largest change of their potential in our DFT code, so they aren't typical. Each charge has the spin that a search for lower electronic states found in our DFT code, and keeps it with the hole. Of the charges that stayed at the defect, those given are up to three that HSE06 has lowest as the Fermi level crosses the upper half of the gap of amorphous InGaZn₄O₇, with the one at its top, and the neutral one of a bare O vacancy. None under −4 was tried, and those over +4 only for some impurities and added protons. The defect's own images are removed by that model too, with static permittivities, and its cell is lined up with the clean stack at the far atoms. The PAW files are Ga_d, H, Hf_sv_GW, In_d, O and Zn. VASP's warning from BRMIX comes once, as a charged cell's run starts from neutral atoms' densities, and is harmless there. Where mixing didn't settle, a run went on by direct minimisation, and any error from FEXCP is that first try's.", "known_errors": "Against measurements, this study's HSE06 values (r²SCAN's at metals) were off on average by 0.32 eV (28.4%) in 55 shifts of atoms at interfaces or defects (with the right sign in 50 of the 51 of 0.3 eV or more), 0.33 eV (12.1%) in 16 shifts between layers (with the right sign in 16 of the 16 of 0.3 eV or more) and 0.42 eV (42% of a typical shift of 1 eV) in 38 lines counted from another element's or from a metal's Fermi level. Our marks are 25% with nine right signs in ten for each of the first two groups, and 0.5 eV for the third. By those, the first misses. Without GeO₂'s values, whose miss led us to change Ge's PAW file, the first group was 0.29 eV (26.6%) off, and the first misses. 49 more measured values have no calculated one. A measured peak's assignment to a bonding is itself often inferred, and some were measured on another shell, as Ga's and Ge's 3d. Of the shifts in the first two groups, O's 12 were 0.50 eV (32.1%) off. As a test of the frozen core, HSE06's shifts between gas molecules were set against all-electron ΔSCF in PySCF: O 1s was, on average over 15 shifts, 0.02 eV (1%) off; Hf 4f was, on average over 3 shifts, 0.29 eV (21%) too large. In r²SCAN, a cell of twice the area moved six shifts in three clean stacks by up to 0.04 eV (4% of a shift of 1 eV), and a 4 × 4 mesh of k-points by up to 0.01. A shift between two layers includes this model's interface dipole. Its error can only be judged from the band offsets, which have the functional's own error too. Over this study's defects the size checks average 0.02, 0.03 and 0.07 eV at charges 0, ±1 and ±2 (about 9, 3 and 6% of the initial-state changes), though far-reaching forms have none. At ±3 and ±4, where few have one, the correction for the defect's images averages 0.4 eV (25%). No higher charge has one, so those are the least sure. ", "notes": ["With the defect in charge +3, the defect has rebonded, and left the site at which it was built; the passivant has left the vacancy's neighbours, and bonds only to O262; the vacancy has moved or spread from the site that is named; H264 lies 2.8 Å from the site of O96, on which it was put; O125 has moved onto the site of O96; 19 bonds beyond the defect's own atoms have formed or broken, so the changes include a rearrangement of the stack."], "conventions": "A shift is positive where the binding energy is higher, and counts from a layer's mean line in the clean stack: O 1s from that of the amorphous InGaZn₄O₇ and O 1s and Hf 4f from that of the amorphous HfO₂. A mean line is that of the layer's regular inner atoms, with their mean initial state and the mean screening of up to three of them. A shift's initial-state part is that of the core's Kohn–Sham level in the ground state, and its final-state part is the rest, which comes from how the hole is screened. Where both layers have an element, each atom's shift counts from the layer in which it lies. No shift between the two layers is given, since this model's interface dipole is probably far from a real stack's. Each binding energy is calculated as a difference from the same line in a gas, and put on an absolute scale by the measured O 1s at 539.9 eV in H₂O (as given in Huang, J. Chem. Theory Comput., 20, 7990, 2024). A shift uses no measured value. The valence edge of amorphous InGaZn₄O₇ is its bulk's, at the layer's middle in the clean stack, in each functional's own bands, and a crystal's includes spin–orbit coupling. Its distance from this cell's last filled level is our DFT code's, with r²SCAN's for PBEsol. A measurement from the Fermi level is higher by that level's height over the edge. An IAO charge is an atom's charge in our DFT code's intrinsic atomic orbitals, in HSE06, without the hole. Atoms keep their numbers in the clean stack. A depth counts from the plane that divides two layers, which an interface's own atoms can lie on either side of. Interface 1 is amorphous InGaZn₄O₇ under amorphous HfO₂. Interface 2 is amorphous InGaZn₄O₇ over amorphous HfO₂. Added atoms follow the last. A change is an atom's binding energy with the defect, less its own in the clean stack. Places in Å count from the defect's centre, with z across the layers.", "mean_lines_of_the_clean_stack": [{"line": "O 1s", "layer": "amorphous InGaZn₄O₇", "inner_atoms": 44, "of_which_a_hole_counts_in_the_mean": 3, "shift_eV": "the zero", "O 1s binding energy from the valence edge of amorphous InGaZn₄O₇, eV": {"HSE06": 527.89, "r²SCAN": 528.72, "PBEsol": 529.04}, "standard_deviation_of_their_initial_state_shifts_in_PBEsol_eV": 0.29, "slope_of_the_layer's_initial_state_shifts_along_z_in_PBEsol_eV_per_nm": -0.12, "part of the line that is screening by the other layers, in the continuum model, eV": -0.01}, {"line": "Hf 4f", "layer": "amorphous HfO₂", "inner_atoms": 21, "of_which_a_hole_counts_in_the_mean": 3, "shift_eV": "the zero", "Hf 4f binding energy on a scale that puts the mean O 1s line of the amorphous HfO₂ at 531 eV, less that of gaseous HfF₄ from the vacuum, eV": {"HSE06": -7.97, "r²SCAN": -7.9, "PBEsol": -8.04}, "standard_deviation_of_their_initial_state_shifts_in_PBEsol_eV": 0.26, "slope_of_the_layer's_initial_state_shifts_along_z_in_PBEsol_eV_per_nm": 0.15, "part of the line that is screening by the other layers, in the continuum model, eV": 0.01}, {"line": "O 1s", "layer": "amorphous HfO₂", "inner_atoms": 39, "of_which_a_hole_counts_in_the_mean": 3, "shift_eV": "the zero", "standard_deviation_of_their_initial_state_shifts_in_PBEsol_eV": 0.27, "slope_of_the_layer's_initial_state_shifts_along_z_in_PBEsol_eV_per_nm": 0.15, "part of the line that is screening by the other layers, in the continuum model, eV": 0.01}], "the_same_atoms_in_the_clean_stack": [{"atom": "O262", "place": "4.3 Å into the amorphous HfO₂ from interface 1", "bonds_angstrom": {"Hf172": 2.05, "Hf170": 2.059, "Hf149": 2.432}, "bond_angles_degrees": [98, 116, 146], "iao_charge": -0.8, "O 1s shift, eV": {"HSE06": -0.36, "r²SCAN": -0.32, "PBEsol": -0.33}, "parts_of_PBEsol's_shift_eV": {"initial_state": -0.21, "final_state": -0.12}}, {"atom": "Hf176", "place": "3.8 Å into the amorphous HfO₂ from interface 1", "bonds_angstrom": {"O234": 2.008, "O199": 2.043, "O96": 2.076, "O125": 2.116, "O185": 2.174, "O80": 2.273}, "iao_charge": 1.56, "Hf 4f shift, eV": {"HSE06": 0.03, "r²SCAN": 0.02, "PBEsol": 0.03}, "parts_of_PBEsol's_shift_eV": {"initial_state": 0.03, "final_state": 0.0}}, {"atom": "O250", "place": "3.9 Å into the amorphous HfO₂ from interface 1", "bonds_angstrom": {"Hf168": 2.013, "Hf157": 2.174, "Hf170": 2.186}, "bond_angles_degrees": [108, 111, 138], "iao_charge": -0.77, "O 1s shift, eV": {"HSE06": -0.29, "r²SCAN": -0.27, "PBEsol": -0.25}, "parts_of_PBEsol's_shift_eV": {"initial_state": -0.16, "final_state": -0.09}}], "with_the_defect": [{"charge": "+3", "net_spin_moment_mu_B": 0, "Fermi levels at which our DFT code's HSE06 has it lowest of the charges that stayed at the defect, in eV over the valence edge of amorphous InGaZn₄O₇ where that layer comes nearest, in a gap of 2.47 eV": [0.0, 2.47], "place": "5.1 Å into the amorphous HfO₂ from interface 1", "new_bonds_angstrom": {"O82–Hf176": 2.41, "O94–Hf153": 2.5, "O125–Hf149": 2.08, "O125–Hf165": 2.08, "O133–Hf144": 2.28, "Hf154–O250": 2.19, "Hf156–O185": 2.07, "Hf158–O200": 2.8, "O262–H264": 0.97}, "broken_bonds_angstrom": {"O69–Hf147": 2.89, "O70–Hf153": 3.09, "O125–Hf154": 4.61, "O125–Hf156": 3.76, "Hf144–O200": 3.32, "Hf149–O262": 3.09, "Hf150–O234": 3.66, "Hf157–O250": 2.91, "Hf169–O185": 4.26, "Hf170–O234": 3.28, "Hf182–O192": 2.85}, "atoms_with_a_hole": [{"atom": "O262", "which": "bonded to the added H", "place": "4.4 Å into the amorphous HfO₂ from interface 1", "bonds_angstrom": {"H264": 0.969, "Hf170": 2.126, "Hf172": 2.178}, "bond_angles_degrees": [105, 109, 120], "iao_charge": -0.76, "O 1s shift, eV": {"HSE06": 2.22, "r²SCAN": 2.2, "PBEsol": 1.97}, "parts_of_PBEsol's_shift_eV": {"initial_state": 1.24, "final_state": 0.73}, "change_eV": {"HSE06": 2.58, "r²SCAN": 2.52, "PBEsol": 2.3}, "parts_of_PBEsol's_change_eV": {"initial_state": 1.45, "final_state": 0.85}}, {"atom": "Hf176", "which": "4.2 Å from the defect's centre", "place": "4.1 Å into the amorphous HfO₂ from interface 1", "bonds_angstrom": {"O234": 1.909, "O199": 2.029, "O125": 2.117, "O185": 2.171, "O80": 2.181, "O82": 2.406}, "iao_charge": 1.54, "Hf 4f shift, eV": {"HSE06": 0.41, "r²SCAN": 0.38, "PBEsol": 0.33}, "parts_of_PBEsol's_shift_eV": {"initial_state": 0.31, "final_state": 0.02}, "change_eV": {"HSE06": 0.38, "r²SCAN": 0.36, "PBEsol": 0.3}, "parts_of_PBEsol's_change_eV": {"initial_state": 0.28, "final_state": 0.02}}, {"atom": "O250", "which": "3.1 Å from the defect's centre", "place": "3.4 Å into the amorphous HfO₂ from interface 1", "bonds_angstrom": {"Hf170": 2.032, "Hf168": 2.05, "Hf154": 2.191}, "bond_angles_degrees": [100, 108, 133], "iao_charge": -0.75, "O 1s shift, eV": {"HSE06": 0.66, "r²SCAN": 0.64, "PBEsol": 0.58}, "parts_of_PBEsol's_shift_eV": {"initial_state": 0.58, "final_state": 0.0}, "change_eV": {"HSE06": 0.96, "r²SCAN": 0.9, "PBEsol": 0.83}, "parts_of_PBEsol's_change_eV": {"initial_state": 0.74, "final_state": 0.09}}], "near_atoms_angstrom": {"H264": [0.0, 0.0, 0.0], "O262": [0.49, 0.29, -0.78], "O113": [-1.01, -1.44, 1.49], "O115": [1.77, -1.48, 0.76], "O239": [-2.08, -0.71, -1.1], "Hf170": [-0.46, -0.68, -2.42], "Hf172": [2.62, -0.01, -0.42], "O187": [1.93, 1.39, 1.29], "O125": [-1.28, 2.48, 0.36], "O250": [-0.02, -2.53, -1.71], "Hf149": [0.69, 2.89, 0.89], "Hf157": [0.33, -3.05, 1.13], "Hf163": [-2.77, -1.76, 0.56], "O227": [-1.3, 0.93, 3.06], "O71": [2.59, 1.0, -2.32], "Hf177": [-0.63, -0.9, 3.51], "O234": [-1.5, 2.43, -2.45], "Hf176": [-2.74, 2.93, -1.1]}, "PBEsol's initial-state changes of the near atoms' lines, with no hole, eV": {"O262 1s": 1.45, "O113 1s": 0.42, "O115 1s": 0.48, "O239 1s": 0.41, "Hf170 4f": 0.3, "Hf172 4f": 0.48, "O187 1s": 0.57, "O125 1s": 0.69, "O250 1s": 0.74, "Hf149 4f": 0.21, "Hf157 4f": 0.3, "Hf163 4f": 0.35, "O227 1s": 0.19, "O71 1s": 0.51, "Hf177 4f": 0.41, "O234 1s": 0.3}}], "agreement_of_the_functionals_on_the_changes": {"margin": 0.1, "all methods": {"on_each_atom's_sign": {"agree": 3, "disagree": 0}, "on_each_pair's_order": {"agree": 3, "disagree": 0}}, "r²SCAN against HSE06": {"on_each_atom's_sign": {"agree": 3, "disagree": 0}, "on_each_pair's_order": {"agree": 3, "disagree": 0}, "mean_difference": -0.0467, "mean_absolute_difference_as_percent_of_the_mean_size": 3.6, "mean_absolute_difference_in_changes_between_atoms_as_percent_of_their_mean_size": 1.8}, "PBEsol against HSE06": {"on_each_atom's_sign": {"agree": 3, "disagree": 0}, "on_each_pair's_order": {"agree": 3, "disagree": 0}, "mean_difference": -0.163, "mean_absolute_difference_as_percent_of_the_mean_size": 12.5, "mean_absolute_difference_in_changes_between_atoms_as_percent_of_their_mean_size": 9.1}}, "median minutes for one hole on 32 CPUs, with each functional starting from the last one's orbitals": {"PBEsol": 7.7, "r²SCAN": 7.0, "HSE06": 70.2}, "run_times": ["single points of the ground state in VASP, in PBEsol, then r²SCAN, then HSE06, 2 runs (263 atoms): 6,777 to 10,679 s each on 32 vCPUs (AMD EPYC, Intel Xeon).", "single points with a core hole in VASP, in PBEsol, then r²SCAN, then HSE06, 14 runs (263 atoms): 3,992 to 7,857 s each on 32 vCPUs (AMD EPYC, Intel Xeon)."]}